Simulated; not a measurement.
{"formula": "CoMn2SiO4", "space_group": "Cm", "property": "lattice thermal conductivity", "of": {"temperature_K": 600}, "method": {"name": "the phonons' Boltzmann equation with three-phonon, four-phonon and isotope scattering but none by spins, and wave-like tunnelling between branches, on forces from r²SCAN+U", "program": "The DFT code, phono3py 4.13 and FourPhonon 1.3, with our own scripts for the force constants", "known_error": "In our test of r²SCAN near 300 K on 7 crystals with such strongly damped phonons, it was typically a factor of 1.4 from the measured value, and mostly too low. None of those was a metal or a magnet, or held hydrogen."}, "notes": ["The crystal is taken as perfectly ordered, and any mixing of its elements on one kind of site, as in a solid solution, would usually lower the conductivity, and greatly if their masses differ widely.", "The conductivity is a mean over directions, for the perfect lattice as it is at 0 K, whether or not that survives to this temperature.", "The force constants were fitted to the forces in 86 randomly displaced supercells, with Born charges found by perturbation theory with PBEsol+U, on the crystal as relaxed in that, with a U of 3.32 eV on Co and 3.9 eV on Mn.", "The forces are those of the antiferromagnetic state that was calculated, at 0 K. Heat that the spins carry is left out, and so is their scattering of phonons. That scattering would lower the lattice's part, above all where the spins are disordered. In our test at 300 K, MnF₂, MnO and MnTe, and NiO and Fe₂O₃ with a U, came out at 0.7 to 1.4 times their measured conductivities, but Cr₂O₃ at 3.4 times.", "The strongest bonds set the cubic forces' share, which says little of a loosely held atom.", "The carriers' medians are weighted by the heat that each mode carries, and that of the free path needn't be the product of the other two. These medians follow whichever modes still carry the heat, so more scattering can raise them.", "Branches are counted from the lowest at each wavevector.", "The phonons' mesh has 1,386 wavevectors, and a listed mode's share of the heat is that of all its equivalent wavevectors together. The modes nearest Γ also stand for the longer waves that the mesh misses, so their shares, and those of the lowest frequencies, depend on the mesh. The four-phonon rates are sampled at random, so the lifetime and share of a mode that is scattered mostly that way can be far off.", "Tunnelling between branches is in the conductivity, and is left out of the shares of the heat and of the medians.", "An element's sites are numbered in the order in which the structure lists them.", "The heat capacity and the diffusivity too are the vibrations' alone.", "Wavevectors q are in the reciprocal axes of the conventional cell.", "The remaining notes are on the crystal's structure and ground state.", "In our tests on oxides, the gap in r²SCAN with a U missed measured ones by 0.5 eV on average, and was about as often too wide as too narrow.", "r²SCAN+U can choose the wrong magnetic order, or give one to a crystal that really has none.", "With a U, an order of the d orbitals can distort a crystal far more than it really does."], "caution": "Some of these results are doubtful; see the notes after them.", "values": {"conductivity_W_per_m_K": 1.8, "conductivity_by_axis_W_per_m_K": {"a": 1.9, "b": 2.0, "c": 1.6}, "principal_conductivities_W_per_m_K": [1.5, 1.9, 2.0], "isotopically_pure_conductivity_W_per_m_K": 1.8, "conductivity_in_100_nm_grains_W_per_m_K": 1.6, "conductivity_by_axis_within_one_100_nm_grain_W_per_m_K": {"a": 1.6, "b": 1.9, "c": 1.3}, "frequency_below_which_heat_is_carried_in_100_nm_grains_cm-1": {"50%": 62, "90%": 184}, "percent_of_heat_by_the_lowest_three_branches_in_100_nm_grains": 76, "lattice_thermal_diffusivity_mm2_per_s": 0.58, "isochoric_heat_capacity_MJ_per_m3_K": 3.12, "heat_carriers": {"median_free_path_nm": 7.2, "median_speed_km_per_s": 2.8, "median_lifetime_ps": 2.3, "percent_of_heat_capacity_that_carries_half_the_heat": 0.82}, "frequency_below_which_heat_is_carried_cm-1": {"50%": 56, "90%": 172}, "percent_of_heat_by_frequency_cm-1": {"0 to 25": 18, "25 to 50": 24, "50 to 75": 26, "75 to 100": 11, "100 to 125": 4, "125 to 150": 5, "150 to 175": 4, "175 to 200": 2, "200 to 225": 2, "225 to 250": 1, "over 250": 4}, "percent_of_heat_by_branch": {"1": 32, "2": 30, "3": 17, "4": 2, "5": 3, "6": 3, "7 to 24": 12}, "modes_that_carry_the_most_heat": [{"branch": 1, "at": "q = (1/7, 0, −1/11)", "equivalent_wavevectors": 2, "frequency_cm-1": 19, "speed_km_per_s": 4.3, "lifetime_ps": 18, "percent_of_heat": 2.8}, {"branch": 2, "at": "q = (0, 1/9, 0)", "equivalent_wavevectors": 2, "frequency_cm-1": 19, "speed_km_per_s": 3.5, "lifetime_ps": 33, "percent_of_heat": 2.5}, {"branch": 2, "at": "q = (1/7, 0, −1/11)", "equivalent_wavevectors": 2, "frequency_cm-1": 23, "speed_km_per_s": 3.3, "lifetime_ps": 24, "percent_of_heat": 2.2}, {"branch": 2, "at": "q = (0, 0, 1/11)", "equivalent_wavevectors": 2, "frequency_cm-1": 23, "speed_km_per_s": 3.6, "lifetime_ps": 17, "percent_of_heat": 2.0}, {"branch": 3, "at": "q = (0, 1/9, 1/11)", "equivalent_wavevectors": 4, "frequency_cm-1": 51, "speed_km_per_s": 5.3, "lifetime_ps": 4.7, "percent_of_heat": 2.0}, {"branch": 3, "at": "q = (1/7, 0, −1/11)", "equivalent_wavevectors": 2, "frequency_cm-1": 40, "speed_km_per_s": 5.7, "lifetime_ps": 5.8, "percent_of_heat": 1.6}, {"branch": 3, "at": "q = (1/7, 1/9, 0)", "equivalent_wavevectors": 4, "frequency_cm-1": 57, "speed_km_per_s": 5.2, "lifetime_ps": 4.0, "percent_of_heat": 1.6}, {"branch": 3, "at": "q = (0, 1/9, 0)", "equivalent_wavevectors": 2, "frequency_cm-1": 36, "speed_km_per_s": 6.5, "lifetime_ps": 5.9, "percent_of_heat": 1.6}], "heat_capacity_weighted_anharmonic_linewidth_percent_of_frequency": 7.7, "cubic_forces_at_classical_thermal_displacements_percent_of_harmonic": 24, "four_phonon_percent_of_heat_carrying_phonons_scattering": 22, "tunnelling_percent_of_conductivity": 26}, "structure": {"cell": {"a": 7.141, "b": 6.861, "c": 5.102, "beta": 128.57}, "sites": [["Co", "2a", 0, 0, 0], ["Mn", "4b", 0.0754, 0.2159, 0.6561], ["Si", "2a", 0.5806, 0, 0.1504], ["O", "2a", 0.5943, 0, 0.4814], ["O", "2a", 0.8579, 0, 0.2771], ["O", "4b", 0.4464, 0.1927, 0.9133]], "relaxed_in": "r²SCAN+U (U = 2.3 eV on Co and 1.7 eV on Mn)", "starting_structure": "a calculated one from the Alexandria database"}, "ground_state": {"method": "r²SCAN+U", "program": "dft", "energy_above_hull_meV_per_atom": 372, "magnetic_order": "antiferromagnetic"}, "notes_on_the_results": {"notes": ["The direction of the lowest principal value lies 18° from the normal to a and b.", "The conductivity would be 22% higher without four-phonon scattering, and unchanged in the relaxation-time approximation.", "Our own correction for the longest sound waves, which phono3py's mesh samples poorly, gives 10% of the conductivity.", "The grains' walls are taken to scatter every phonon. The conductivity in grains includes 0.47 W/(m K) of tunnelling, which was calculated again with the walls' scattering added to the modes' widths. The values by axis within one grain include tunnelling.", "Tunnelling isn't calculated again for the mean values without four-phonon scattering and with one isotope of each element, but is held at 0.47 W/(m K).", "By the fitted force constants, the lowest optical mode at Γ is 114 cm⁻¹, with 74% of its kinetic energy on Co and 18% on Mn; and the lowest mode of the waves that double the cell, at q = (1/2, 1/2, 1/2), is 45 cm⁻¹, with 55% of its kinetic energy on Mn, 27% on O (12% on O3) and 14% on Si. A mode can be low because its atoms are heavy, so these shares needn't show which atom is held most loosely.", "At 600 K its phonons are strongly damped. Heat then also shifts their frequencies, which is left out, and can change the value by a third or more.", "A separate calculation of its harmonic spectrum, by frozen waves, found no imaginary mode at its own wavevectors.", "The remaining notes are on the crystal's structure and ground state.", "The crystal's relaxation began in space group Fmm2 with 8 atoms in the primitive cell, and didn't keep that symmetry.", "The lowest calculated mixture of competing phases rests on the fitted energy of Co, with which that metal's compounds are usually off by 0.1 eV for each of its atoms, and seldom by over 0.3. Alloys and other metal-rich compounds of Co are left out in r²SCAN+U, and one of them might lower the mixture.", "The pattern of the opposed spins is in doubt, since the order that was lowest in rougher runs seems to lack a change of structure by which the ground state gained.", "Against the structure on which the magnetic orders were first compared, the lowest one's relaxation strains the crystal by up to 5.1% and shifts atoms by up to 0.46 Å."]}, "run_times": {"this_property": ["Drawing of randomly displaced supercells: 2 s on 4 vCPUs (AMD EPYC).", "r²SCAN+U single point, 90 runs (spin-polarised): from 20 s (48 atoms, 2×2×2 k-mesh) to 2.0 min (80 atoms, 18 k-points) on 16 vCPUs, summing to 89 min.", "PBEsol+U single point, 4 runs (16 atoms, spin-polarised): from 8 s (30 k-points, light settings) to 18 s (48 k-points) on 4 vCPUs, summing to 46 s.", "PBEsol+U single point, 2 runs (16 atoms, spin-polarised): 20 s (196 k-points) and 30 s (240 k-points) on 16 vCPUs (AMD EPYC).", "PBEsol+U search for the lowest filling of the orbitals, 2 runs (16 atoms, 16 k-points, spin-polarised, light settings): 6 to 31 s each on 4 vCPUs (Intel Xeon).", "PBEsol+U relaxation (16 atoms, 100 k-points, spin-polarised, 7 steps): 26 s on 16 vCPUs (AMD EPYC).", "PBEsol+U single point with band energies, 3 runs (16 atoms, 196 k-points, spin-polarised): from 15 s (bands at 27 k-points) to 35 s (bands at 188 k-points) on 16 vCPUs (AMD EPYC), summing to 66 s.", "PBEsol+U DFPT permittivity and Born charges with their ground state (16 atoms, 196 k-points, further k-points of its own for the field's response, spin-polarised): 4.5 min on 16 vCPUs (AMD EPYC).", "phono3py and FourPhonon, phonon Boltzmann transport with three-phonon scattering and randomly sampled four-phonon processes, after a fit of force constants to given forces (8 atoms, 1,386 three-phonon q-points): 7.6 min on 16 vCPUs (AMD EPYC).", "Together these used 28 vCPU-hours."]}}